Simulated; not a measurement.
{"formula": "BaCoOS", "space_group": "Cmcm", "property": "electronic permittivity and Born charges", "method": {"name": "HSE06 perturbation theory, with the ions held, on the structure from r²SCAN, in its magnetic order and averaged over that order's domains", "program": "dft", "known_error": "In our tests of HSE06 on 15 magnetic insulators, beside four in which it gave no value or didn't finish, the electronic permittivity was typically 6% from the measured one, and no crystal's mean error was much over 10%, except in two compounds of Eu, whose values were 20 and 51% too high."}, "notes": ["The indices and the reflectance, at normal incidence, hold well below the gap and above the vibrations, and the polarisability is by Clausius and Mossotti's relation. A single permittivity is a mean over directions, and the single index and the reflectance follow from the mean electronic permittivity. The principal indices are listed lowest first, and the birefringence is their spread.", "Tensors have x along a and y in the plane of a and b, and a Born tensor is that of the atom at its site's listed position, with a row for each direction of the field.", "The structure's stability wasn't tested in HSE06.", "The remaining notes are on the crystal's structure and ground state.", "r²SCAN can choose the wrong magnetic order, or give one to a crystal that really has none.", "r²SCAN puts the magnetic metals Cr, Fe and Co too low in energy beside many of their compounds, so this crystal's energy above the hull may be too high."], "caution": "Some of these results are doubtful; see the notes after them.", "structure": {"cell": {"a": 3.961, "b": 12.708, "c": 6.089}, "sites": [["Ba", "4c", 0, 0.386, 0.25], ["Co", "4c", 0, 0.0939, 0.25], ["O", "4a", 0, 0, 0], ["S", "4c", 0, 0.6874, 0.25]], "relaxed_in": "r²SCAN", "starting_structure": "a calculated one from the Materials Project"}, "values": {"electronic_permittivity": 5.05, "refractive_index": 2.25, "principal_refractive_indices": [2.198, 2.221, 2.319], "birefringence": 0.121, "reflectance_below_the_gap": 0.147, "electronic_polarisability_Å3_per_formula_unit": 10.5, "electronic_permittivity_tensor": [[5.38, 0, 0], [0, 4.93, 0], [0, 0, 4.83]], "born_charges_e": [{"site": "Ba", "mean": 2.77, "tensor": [[2.6, 0, 0], [0, 2.88, 0], [0, 0, 2.81]]}, {"site": "Co", "mean": 1.94, "tensor": [[1.88, 0, 0], [0, 1.74, 0], [0, 0, 2.21]]}, {"site": "O", "mean": -2.6, "tensor": [[-1.97, 0, 0], [0, -2.64, -0.65], [0, -1.01, -3.19]]}, {"site": "S", "mean": -2.11, "tensor": [[-2.52, 0, 0], [0, -1.98, 0], [0, 0, -1.83]]}]}, "ground_state": {"method": "r²SCAN", "program": "dft", "energy_above_hull_meV_per_atom": 15, "magnetic_order": "antiferromagnetic"}, "notes_on_the_results": {"notes": ["Where the gap without exact exchange is narrow or closed, as it is here, HSE06's electronic permittivity can be far off.", "The remaining notes are on the crystal's structure and ground state.", "Without a U, the gap in r²SCAN of a compound with moments on an open d shell can be several times too narrow."]}, "run_times": {"this_property": ["HSE06 single point (16 atoms, 24 k-points, spin-polarised): 30 s on 16 vCPUs (AMD EPYC).", "HSE06 DFPT permittivity and Born charges with their ground state (16 atoms, 24 k-points, spin-polarised): 24 min on 32 vCPUs (AMD EPYC).", "Together these used 13 vCPU-hours."]}}